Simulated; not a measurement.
{"title": "H• breaking the Si–Si back bond of (*Ge)(*Si)SiF₂, on Si₀.₅Ge₀.₅(100)-(2×1), with one F on each dimer atom (after 1 F₂), at site 2", "sort": "a radical's attack on a back bond", "process": "chemical etching, by neutral molecules or atoms in a vacuum, with no ions, light or solvent", "equation": "(*Ge)(*Si)SiF₂ + H(g) → (*Ge)SiHF₂ + *Si•", "notation": "A star marks an atom that is bound to the rest of the solid, a dot a dangling bond, and (g) one molecule or atom in the gas.", "surface": "Si₀.₅Ge₀.₅(100)-(2×1), with one F on each dimer atom. It was made from the H-ended face, with F in place of each H. The surface had already been through (*Ge)(*GeF)(*Si)SiF + F₂(g) → (*Ge)(*Si)SiF₂ + *GeF₂. Each earlier step gave the lowest such product that a search found, whatever its barrier.", "molecules": ["H, hydrogen atom"], "series": [{"series": "A radical breaks one of a surface atom's bonds (the surface: Si₀.₅Ge₀.₅(100)-(2×1), with one F on each dimer atom; the site: 2; the bond: to *Si (a back bond); the atom's end groups: F₂; the atom's bonds to the solid: 2; the atom that the radical attacks: the reacting one; the earlier steps: 1 × F₂)", "what_changes": "the etchant", "here": "H"}, {"series": "A radical breaks one of a surface atom's bonds (the etchant: H; the surface: Si₀.₅Ge₀.₅(100)-(2×1), with one F on each dimer atom; the site: 2; the atom's end groups: F₂; the atom's bonds to the solid: 2; the atom that the radical attacks: the reacting one; the earlier steps: 1 × F₂; the kind of bond: one to the solid)", "what_changes": "the bond", "here": "to *Si (a back bond)"}, {"series": "A radical breaks one of a surface atom's bonds (the etchant: H; the atom's end groups: F₂; the atom's bonds to the solid: 2; the atom that the radical attacks: the reacting one; the earlier steps: 1 × F₂; the kind of bond: one to the solid)", "what_changes": "the surface and its site, and where an atom has unlike bonds the one that breaks", "here": "Si₀.₅Ge₀.₅(100)-(2×1), with one F on each dimer atom; site 2; (*Ge)(*Si)SiF₂; bond to *Si (a back bond)"}, {"series": "A radical breaks one of a surface atom's bonds (the etchant: H; the surface: Si₀.₅Ge₀.₅(100)-(2×1), with one F on each dimer atom; the site: 2; the atom's end groups at first: F; the atom that the radical attacks: the reacting one; the kind of bond: one to the solid; the earlier steps' gas: F₂)", "what_changes": "the number of earlier steps on that atom, and where an atom has unlike bonds the one that breaks", "here": "1, (*Ge)(*Si)SiF₂, bond to *Si (a back bond)"}, {"series": "A radical breaks one of a surface atom's bonds (the etchant: H; the surface: Si₀.₅Ge₀.₅(100)-(2×1), with one X on each dimer atom; the site: atom 49, (*Ge)(*Si)SiX₂; the bond: to *Si (a back bond); the atom's end groups: X₂; the atom's bonds to the solid: 2; the atom that the radical attacks: the reacting one; the earlier steps: 1 × X₂)", "what_changes": "the halogen X", "here": "F"}], "method": {"slab": "The slab was cut from the bulk crystal, with 7 atomic layers and an H-capped back. The lowest 2 layers and their H are held. For this record DFT relaxed all but the 32 held atoms of the slab's 82 (Ge₂₈Si₂₈H₁₆F₁₀), in a periodic cell of 11.07 by 11.07 Å at 90° (1.22 nm²) that is 25 Å high. The cell's sides and the held atoms' places were set beforehand, with our DFT code, another plane-wave PAW code.", "dft": "Plane-wave PAW DFT in VASP 6.6.1, with a cutoff of 500 eV, a 2×2 mesh of k-points shifted from Γ by 0.5 and 0.5 of a step, Gaussian smearing of 0.01 eV and a dipole correction. Each gas is one molecule in a box, at the same cutoff. The PAW datasets are VASP's F_GW_new, Ge_GW, Ge_d, H_GW and Si, whose projectors are applied in real space on slabs. Of an element's two, the one with the d shell as valence is for its atoms in the bonds that the search named, those that leave, those bound to N, O or F before the step, and a gas's. Structures were converged on r²SCAN+rVV10's own forces, to 0.03 eV/Å unless a doubt says otherwise, by our optimiser, in which a learned potential only chooses the next point. Each energy is then a single point from a fresh start, with its total moment held at a whole number. Where a closed shell on a slab had orbitals that polarise easily, or a narrow gap, a start with opposed moments was tried too, and a triplet if that won, if the gap was narrow or, in r²SCAN+rVV10, if one atom had filled and empty levels close together. A molecule with a small gap was tried at other total moments. Other methods began from r²SCAN+rVV10's moments, and on a slab kept an open shell's total. The lowest state is given, and that search can miss a lower one. The values in HSE06-D3(BJ), rev-vdW-DF2 and RPBE are such single points on r²SCAN+rVV10's structures, and not those methods' own minima or saddles. RPBE has no dispersion term, so can put a state that dispersion binds, as it does a large adsorbed molecule, far too high. Short launches in RPBE start each run, seed its spins, and print the charges of r²SCAN+rVV10's orbitals, which they then hold still. Their energies and forces, of which VASP can warn, aren't used. HSE06's exact exchange is on VASP's coarser grid (PRECFOCK = Fast), which by an estimate puts about 1% of such cases off by 0.02 to 0.05 eV, or over 10% of a small value.", "search": "Paths were searched with the potential PET-MAD (PET-MAD-S 1.6, learned from r²SCAN without spin), with D3(BJ) added. From 1 choice of reacting atoms it relaxed 80 poses with the bonds half made, tried to climb from 16 of them to saddles, and drove the bonds from 26 other starts, and found 0 paths. The lowest paths, if any, were then tried in DFT. A lower path, or another reaction altogether, may exist. Any barrier between the gas and the path's start wasn't searched for in DFT. Beside those counts, a second search from 28 new starts, with another learned potential, offered DFT no further path. Paths that begin after some other reaction were refused. The lowest product was also sought by a second search, from new starts. Products with no other broken bond were also sought from every side of the bond. The searches for paths gave DFT none of this step. In a further try DFT led the etchant to the bond along 5 open lines, which PET-MAD had helped to choose. On a line, one of the etchant's atoms was held near points 0.2 Å apart while the rest relaxed roughly, and was then let go. Saddles were sought freely from the humps of any line that ended as asked. Of 5 starts, 4 gave the step's new bonds with no other change, and 1 took the etchant to another atom or bond. The path that is given came from that try.", "clusters": "A value “on a cluster” is the slab's in HSE06-D3(BJ), plus the named method's less HSE06-D3(BJ)'s on H13F2Ge2Si4, which is cut from each structure around the reacting atoms, with H on its 12 cut bonds. A gas is its own cluster. Those runs are PySCF's, all-electron and scalar-relativistic (X2C), with density fitting and no counterpoise correction. The functionals are in x2c-TZVPPall with added diffuse functions, and the VV10 and rVV10 terms are evaluated on densities that were converged without them. Whatever the cluster leaves out, such as most of a molecule's binding by dispersion, stays the hybrid's. As a test of the cut, the change from r²SCAN+rVV10 to HSE06-D3(BJ) in the reaction energy differs by 0.04 eV between cluster and slab, or 3% of that value. In six steps of deposition, ωB97M-V's values on a cluster lay a mean 0.07 eV (6%) from its values on the whole slab in our DFT code, mostly binding more, and 0.19 eV (25%) for one adsorption.", "zero_point_terms": "They are harmonic, from the vibrations of 9 atoms at and around the reacting bonds, with all the others held. DFT's are from central differences of 0.03 Å, which soften the turning of an X–H, so that a free H₂'s or HF's reads up to about 200i cm⁻¹. "}, "known_errors": ["For five abstractions of H from silanes and germane by H or Br atoms in the gas, whose measured activation energies are 0.03 to 0.22 eV, r²SCAN+rVV10 and HSE06-D3(BJ) gave no barrier, and CCSD(T) on r²SCAN+rVV10's paths was 67% too low, so all missed our mark. The highest step of one atom's removal didn't predict the measured activation energies of eight whole etches of Si and SiO₂, and missed our mark. Three of those, all by halogens or their atoms, had a stage for which no path to a stable product was found, and the other five were off by 0.8 eV on average (about 80%). These checks, and any counts of repeated searches, are from calculations in our DFT code, another code. The quickest 26 of 28 steps that were searched afresh in both codes had the same sort of outcome, though in one a search found only a part of the path. Their r²SCAN+rVV10 barriers and other energies differed by a mean 0.018 eV (under 2%), and by at most 0.05 eV but for two reaction energies (0.13 and 0.28 eV), whose searches probably found different products. The other 2 weren't compared.", "In a random 44 steps with a whole barrier, a harder search from another seed moved that by a mean 0.04 eV (3%), and lowered no highest saddle by over 0.05 eV, but in two it found only a barrier 0.3 or 0.5 eV (5 or 48%) higher. Of eight with a partial or stray path, it lowered one by 1.05 eV (75% of those barriers' mean). Of 11 with no barrier, it gave a saddle in one. ", "Energies are electronic ones, extrapolated to no smearing, with no zero-point, thermal or entropy terms and no spin–orbit coupling. They hold for this slab and coverage, and the slab's size wasn't varied for this case.", "A surface that earlier steps prepared may not be in its lowest form. "], "doubts": ["Semilocal DFT spreads an unpaired electron too widely, which usually lowers a radical's barriers, and can remove them.", "The alloy is one random arrangement, with each layer half Ge and every dimer Si–Ge, whereas Ge gathers at a real face."], "reacting_bonds": {"mechanism_searched": "The radical binds to the reacting Si atom, and the bond parts. An attack on the bond's other atom is another step.", "site_and_mechanism": "directly", "bonds_to_form": ["Si49–H83"], "bonds_to_break": ["Si49–Si42"]}, "outcome": "No barrier was found along this path. DFT followed it to the reacted state. It starts 0.04 eV below the reactants apart, with the gas's nearest atom 2.6 Å from one of the surface's. The etchant was led in along one line, and was let go 1.7 Å from the atom at which it was aimed. From any point to a later one the energy rose by no more than 0.01 eV. A free etchant may well be drawn to another atom first.", "values": [{"quantity": "barrier from the path's start to its end", "definition": "No saddle was found, in r²SCAN+rVV10. The other methods didn't test that.", "eV": {"r²SCAN+rVV10": 0.0}}, {"quantity": "reaction energy", "definition": "The energy of the path's end less that of the reactants apart. It's negative where the step releases energy. The product is the minimum in which this path ends, and may not be the lowest.", "eV": {"r²SCAN+rVV10": -1.36, "HSE06-D3(BJ)": -1.26, "rev-vdW-DF2": -1.47, "RPBE": -1.32, "ωB97M-V on a cluster": -1.35}, "agreement": "The slab's 3 methods with dispersion agree on the sign, and span 0.21 eV, or 15% of r²SCAN+rVV10's value. RPBE, without dispersion, has the same sign as r²SCAN+rVV10.", "zero_point_term_to_add_eV": {"r²SCAN+rVV10": 0.21}}], "notes": ["A separate search over sites and conformers found no product of this equation alone that lies more than 0.05 eV below this path's."], "states": {"about": "All of these are r²SCAN+rVV10's, unless a key names another method. An atom's number is its place in the cell, and a bonded neighbour is any atom within about 1.3 times the sum of the covalent radii, which at a saddle can be a mere contact. Energies count from the surface before the step, with any arriving gas far away. Stiff vibrations are the harmonic ones above 1300 cm⁻¹, of the atoms around the reacting bonds alone. An atom's moment is that within its Voronoi cell. A slab's gap and edges are those of the whole thin slab at its k-points, surface states and underside included, so they aren't the material's own. Those points omit Γ, so they can overstate even the slab's gap, and serve only to compare states. The dipole is the whole cell's, and is positive where its positive end is on top. Bader's charges are left out where their basins were doubtful, and on a slab with covalent bonds between like atoms, where their signs can mislead. Hirshfeld's are on another scale, and are usually several times smaller. ", "in_order": [{"state": "the surface before the step", "is": "a minimum", "lengths_Å": {"Si49–Si42": 2.34}, "bonded_neighbours_Å": {"Si42": "Si49 2.34, Si37 2.36, Si34 2.36, Ge50 2.41", "Si49": "F73 1.59, F81 1.59, Si42 2.34, Ge41 2.38"}, "hirshfeld_charges_e": {"Si42": -0.01, "Si49": 0.35}, "gap_eV": {"r²SCAN+rVV10": 1.48, "HSE06-D3(BJ)": 1.9}, "band_edges_from_the_vacuum_eV": {"r²SCAN+rVV10": {"highest_filled": -7.05, "lowest_empty": -5.57}, "HSE06-D3(BJ)": {"highest_filled": -7.38, "lowest_empty": -5.48}}, "dipole_e_Å": -1.41}, {"state": "the arriving gas", "is": "an atom of H", "bonded_neighbours_Å": {"H83": "none"}, "hirshfeld_charges_e": {"H83": 0.0}, "moments_muB": {"molecule": 1.0, "H83": 1.0}}, {"state": "the path's start", "is": "no minimum, but the outer end of the line along which the etchant was led", "energy_eV": -0.04, "lengths_Å": {"Si49–H83": 3.46, "Si49–Si42": 2.34}}, {"state": "the path's end", "is": "a minimum", "energy_eV": -1.36, "lengths_Å": {"Si49–H83": 1.46, "Si49–Si42": 3.77}, "stiff_vibrations_per_cm": [2316], "bonded_neighbours_Å": {"Si42": "Si37 2.33, Si34 2.35, Ge50 2.39", "Si49": "H83 1.46, F81 1.59, F73 1.60, Ge41 2.40", "H83": "Si49 1.46"}, "hirshfeld_charges_e": {"Si42": 0.04, "Si49": 0.43, "H83": -0.04}, "moments_muB": {"cell": 1.0, "Si42": 0.59}, "gap_eV": {"r²SCAN+rVV10": 0.77, "HSE06-D3(BJ)": 1.12}, "dipole_e_Å": -1.26}]}, "structures": {"about": "Positions in Å of the reacting groups and the atoms that hold them, with the vacuum along +z. The minima and saddles are r²SCAN+rVV10's. The slab is periodic in its plane, so two bonded atoms may be printed a cell apart.", "the path's start": "Si34 5.54 8.34 12.58; Si37 8.25 5.52 12.42; Ge41 4.16 4.12 13.96; Si42 6.96 6.91 13.81; Si49 5.55 5.63 15.17; Ge50 8.80 7.80 15.09; F73 4.60 6.62 15.98; F81 6.43 4.81 16.21; H83 6.80 6.38 18.30", "the path's end": "Si34 5.54 8.30 12.61; Si37 8.28 5.53 12.39; Ge41 4.18 4.13 14.03; Si42 6.99 6.87 13.78; Si49 4.38 5.39 16.06; Ge50 8.77 7.74 15.11; F73 4.91 6.88 15.82; F81 2.82 5.57 16.36; H83 5.06 4.80 17.21"}, "run_times": ["search for the lowest product with the learned potential PET-MAD and D3(BJ), 3 runs (82 to 83 atoms): 238 to 315 s each on 16 vCPUs (AMD EPYC).", "relaxations with the learned potential PET-MAD and D3(BJ) (82 atoms): 127 s on 8 vCPUs (AMD EPYC).", "search for the step's paths with the learned potential PET-MAD and D3(BJ), 2 runs (83 atoms): 568 to 2,917 s each on 16 vCPUs (AMD EPYC).", "starts for a second search with the learned potential PET-MAD and D3(BJ), 2 runs (83 atoms): 135 to 165 s each on 8 vCPUs (AMD EPYC).", "searches for saddles and their ends with a learned potential, and not DFT, 2 runs (83 atoms): 49 to 83 s each on one shared H100.", "search for open lines to the bond with the learned potential PET-MAD and D3(BJ) (83 atoms): 317 s on 16 vCPUs (AMD EPYC).", "first guesses at the step's saddles with the learned potential PET-MAD and D3(BJ) (83 atoms): 183 s on 16 vCPUs (AMD EPYC).", "relaxations with a learned potential, and not DFT (83 atoms): 26 s on one shared H100.", "checks of the proposed structures with the learned potential PET-MAD and D3(BJ) (83 atoms): 25 s on 8 vCPUs (AMD EPYC).", "search for an intact product with the learned potential PET-MAD and D3(BJ) (83 atoms): 561 s on 16 vCPUs (AMD EPYC).", "single points of a molecule or a capped cluster in HSE06-D3(BJ), ωB97M-V, r²SCAN+rVV10, in a triple-zeta basis, in PySCF, 3 runs (1 to 21 atoms): 7 to 585 s each on 8 vCPUs (AMD EPYC, Intel Xeon)."]}